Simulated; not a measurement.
{"formula": "Mn0.722Pd0.278NiAs", "space_group": "P-62m", "property": "random alloy", "of": {"alloy": "Mn1-xPdxNiAs", "x": 0.278}, "method": {"name": "r²SCAN on a special quasirandom cell of 54 atoms, at 0 K and without the entropy of mixing", "program": "The DFT code, and icet 4.0 for the arrangement", "known_error": "We have no test on such alloys, and in our tests on eight alloys of two metals, the mixing energy missed the measured or fitted one by 17 meV per atom on average, and by 48 in Cu–Au."}, "notes": ["The cell's spins were started in the antiferromagnetic order that was found for MnNiAs. No other start was tried, so a lower state may exist, and a real alloy's spins may be disordered. The mixing energy is taken from each end member's own lowest state, which for NiPdAs has no moments.", "In our tests on metals, r²SCAN made strong magnets' moments 14% too large on average, and gave moments to many that have no magnetic order, which can also shift a mixing energy.", "Without a U, r²SCAN's gap in a compound with moments on an open d shell can be several times too narrow, or missing."], "structure": {"cell": {"a": 6.144, "c": 3.76}, "sites": [[{"Mn": 0.722, "Pd": 0.278}, "3f", 0.4148, 0, 0], ["Ni", "3g", 0.7528, 0, 0.5], ["As", "1a", 0, 0, 0], ["As", "2d", "1/3", "2/3", 0.5]], "relaxed_in": "r²SCAN", "starting_structure": "one between the relaxed MnNiAs and NiPdAs, both begun in the structure of MnNiAs, which is a calculated one from the Materials Project"}, "values": {"mixing_energy_meV_per_atom": 8.0, "interaction_parameter_eV_per_shared_site": 0.12, "formation_energy_eV_per_atom": -0.364, "net_spin_moment_μB_per_atom": null, "mean_sizes_of_spin_moments_in_atomic_spheres_μB": {"Mn": 3.74, "Ni": 0.1}, "density_g_per_cm3": 8.22, "volume_Å3_per_atom": 13.66, "volume_above_vegards_law_percent": -0.3}, "ground_state": {"method": "r²SCAN", "program": "dft", "energy_above_hull_meV_per_atom": 40}, "notes_on_the_results": {"notes": ["Among measured and predicted phases the hull is of Mn4Ni3As4 (P-43m), Ni11As8 (P4_12_12), MnPd (P4/mmm) and NiPd2As2 (Ibam), and lies 32 meV per atom below the end members in this structure, from which the mixing energy is taken.", "The mixing energy takes the end members on the cell's own k-points, and would be 8.2 meV per atom with them on their usual meshes. In our tests on small cells of metals, the k-points left errors of up to 4 meV per atom in the mixing energy.", "The cell's net moment of 0.06 μB per atom doesn't count as a value, since it depends on how this one arrangement shares the atoms between the two directions of spin.", "The structure is the supercell's average, in MnNiAs's symmetry, and the atoms lie up to 0.06 Å from its sites. A learned potential took the relaxation's first steps, and DFT finished it.", "The formation energy is relative to antiferromagnetic δ-Mn (lower in r²SCAN than its usual form), fcc Pd (ferromagnetic in r²SCAN, unlike the real metal; the moments lower that metal by about 10 meV per Pd atom), ferromagnetic fcc Ni and black As (not its usual form)."]}, "run_times": {"this_property": ["r²SCAN single point, 12 runs (spin-polarised): from 20 s (9 atoms, 96 k-points) to 2.5 min (18 atoms, 352 k-points) on 4 vCPUs, summing to 12 min.", "r²SCAN single point, 3 runs (18 atoms, spin-polarised, light settings): from 36 s (264 k-points) to 41 s (288 k-points) on 16 vCPUs, summing to 1.9 min.", "r²SCAN single point (18 atoms, 264 k-points, spin-polarised, light settings): 4 s on one H100 GPU.", "r²SCAN relaxation (9 atoms, 360 k-points, spin-polarised, 6 steps): 86 s on 4 vCPUs (Intel Xeon Platinum 8259CL).", "r²SCAN relaxation (18 atoms, 150 k-points, spin-polarised, 5 steps): 5 s on one H100 GPU.", "r²SCAN relaxation (18 atoms, 144 k-points, spin-polarised, 6 steps): 96 s on 16 vCPUs (Intel Xeon).", "r²SCAN single point with band energies (18 atoms, 352 k-points, bands at 179 k-points, spin-polarised): 3.6 min on 16 vCPUs (Intel Xeon).", "The learned potential PET-OMat, first guess at the structure, which DFT may not use (9 atoms): 7 s on 4 vCPUs (Intel Xeon).", "r²SCAN single point, 9 runs (9 atoms): from 19 s (96 k-points, spin-polarised) to 47 s (539 k-points, spin-polarised, light settings) on 4 vCPUs (Intel Xeon), summing to 4.9 min.", "r²SCAN single point, 8 runs: from 9 s (9 atoms, 539 k-points, spin-polarised, light settings) to 13 min (54 atoms, 140 k-points, spin-polarised) on 16 vCPUs, summing to 17 min.", "r²SCAN relaxation (9 atoms, 360 k-points, 8 steps): 43 s on 4 vCPUs (Intel Xeon).", "r²SCAN relaxation (54 atoms, 60 k-points, spin-polarised, 6 steps): 8.3 min on 16 vCPUs (Intel Xeon).", "r²SCAN single point with band energies (9 atoms, 539 k-points, bands at 180 k-points): 24 s on 16 vCPUs (Intel Xeon).", "The learned potential PET-OMat, relaxations of the shaken end members, with the choice of their supercell (54 atoms): 26 s on 4 vCPUs (Intel Xeon).", "icet and the learned potential PET-OMat, search for a special quasirandom structure, and its relaxation to start DFT from (54 atoms): 33 s on 4 vCPUs (AMD EPYC).", "Together these used 10 vCPU-hours and 9 s of an H100.", "Its runs, timed or not, include those on its pure end members."]}}